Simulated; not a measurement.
{"material": "TiSi2", "structure_type": "C54", "space_group": "Fddd (70)", "method": "Plane-wave PAW DFT, on a perfect, fully ordered crystal. r²SCAN, PBEsol and RPBE each relaxed it at 0 K within its space group, and searched its primitive cell for a lower electronic or magnetic state. Each keeps its own lattice. The main method is r²SCAN, whose lattice and moments any further method takes, with no such search. Spin–orbit coupling is left out unless it's named. The linearised Boltzmann equation was solved with harmonic phonons and their couplings from density-functional perturbation theory. It leaves out thermal expansion, anharmonicity, defects, and scattering by other electrons or by spins. A mean resistivity is that of the mean conductivity. A mean free path is the Fermi surface's ρλ over the resistivity, unless it's weighted by the current.", "lab_check": "This method missed its lab check. At room temperature the main method differed from the measured phonon-limited resistivities of 10 compounds by a factor of 1.6 on average (7 too low). Studies of one compound can differ by 70%. It differed from 16 less certain values, most of which include defects' resistance, by a factor of 1.9 on average (15 too low).", "conventional_cell_by_method": {"r²SCAN": {"a_A": 4.7789, "b_A": 8.228, "c_A": 8.5215}, "PBEsol": {"a_A": 4.7604, "b_A": 8.1788, "c_A": 8.5009}, "RPBE": {"a_A": 4.8357, "b_A": 8.3207, "c_A": 8.6121}}, "primitive_cell_in_r²SCAN": {"vectors_A": [[0.0, 4.114, 4.2607], [2.3894, 0.0, 4.2607], [2.3894, 4.114, 0.0]], "fractional_sites": [["Ti", 0.75, 0.75, 0.75], ["Ti", 0.5, 0.5, 0.5], ["Si", 0.0875, 0.4125, 0.0875], ["Si", 0.4125, 0.0875, 0.4125], ["Si", 0.1625, 0.8375, 0.1625], ["Si", 0.8375, 0.1625, 0.8375]]}, "by_method": {"r²SCAN": {"resistivity_uohm_cm": {"295 K": {"along a": 10.2, "along b": 11.3, "along c": 11.6, "mean": 11.0}, "373 K": {"along a": 13.6, "along b": 15.1, "along c": 15.5, "mean": 14.7}, "673 K": {"along a": 26.0, "along b": 28.9, "along c": 29.6, "mean": 28.1}}, "at_295_K": {"mean_free_path_nm": {"along a": 10.6, "along b": 10.7, "along c": 12.0}, "current_weighted_mean_free_path_nm": {"along a": 11.5, "along b": 12.1, "along c": 13.5}}, "on_the_0_K_Fermi_surface": {"electron_phonon_coupling": 0.299, "transport_coupling": {"along a": 0.301, "along b": 0.328, "along c": 0.296}, "log_mean_phonon_meV": 30.8, "squared_plasma_energy_eV2": {"along a": 29.8, "along b": 29.5, "along c": 25.8}}}, "PBEsol": {"resistivity_uohm_cm": {"295 K": {"along a": 9.8, "along b": 11.0, "along c": 11.2, "mean": 10.6}, "373 K": {"along a": 13.2, "along b": 14.7, "along c": 15.0, "mean": 14.2}, "673 K": {"along a": 25.1, "along b": 28.1, "along c": 28.7, "mean": 27.2}}, "at_295_K": {"mean_free_path_nm": {"along a": 11.0, "along b": 11.0, "along c": 12.4}, "current_weighted_mean_free_path_nm": {"along a": 12.0, "along b": 12.5, "along c": 14.0}}, "on_the_0_K_Fermi_surface": {"electron_phonon_coupling": 0.268, "transport_coupling": {"along a": 0.27, "along b": 0.296, "along c": 0.267}, "log_mean_phonon_meV": 30.9, "squared_plasma_energy_eV2": {"along a": 27.9, "along b": 27.5, "along c": 24.2}}}, "RPBE": {"resistivity_uohm_cm": {"295 K": {"along a": 11.2, "along b": 12.5, "along c": 12.8, "mean": 12.2}, "373 K": {"along a": 14.9, "along b": 16.7, "along c": 17.0, "mean": 16.2}, "673 K": {"along a": 28.2, "along b": 31.4, "along c": 32.1, "mean": 30.5}}, "at_295_K": {"mean_free_path_nm": {"along a": 9.71, "along b": 9.83, "along c": 11.0}, "current_weighted_mean_free_path_nm": {"along a": 10.6, "along b": 11.1, "along c": 12.3}}, "on_the_0_K_Fermi_surface": {"electron_phonon_coupling": 0.295, "transport_coupling": {"along a": 0.299, "along b": 0.325, "along c": 0.294}, "log_mean_phonon_meV": 29.2, "squared_plasma_energy_eV2": {"along a": 26.9, "along b": 26.5, "along c": 23.1}}}}, "mean_resistivity_at_295_K": {"range_across_methods_as_percent_of_their_mean": 14.0, "over_copper's_in_the_same_functional": {"r²SCAN": 6.62, "PBEsol": 6.54, "RPBE": 6.52}}, "convergence_in_r²SCAN_at_295_K": {"meshes": {"electrons": [16, 16, 16], "phonons": [4, 4, 4], "scattering": [16, 16, 16]}, "compared_with": {"electrons": [24, 24, 24], "phonons": [6, 6, 6], "scattering": [24, 24, 24]}, "largest_change_of_the_resistivity_along_an_axis_percent": 0.0}, "run_times": ["r²SCAN relaxation of the crystal, with a search for lower electronic states, in the DFT code (6 atoms): 120 s on 16 vCPUs (AMD EPYC).", "PBEsol relaxation of the crystal, with a search for lower electronic states, in the DFT code (6 atoms): 47 s on 32 vCPUs (AMD EPYC).", "RPBE relaxation of the crystal, with a search for lower electronic states, in the DFT code (6 atoms): 45 s on 32 vCPUs (AMD EPYC).", "r²SCAN phonons and phonon-limited resistivity, in the DFT code, 3 runs (6 atoms): 1,559 to 10,260 s each on 32 vCPUs (AMD EPYC).", "PBEsol phonons and phonon-limited resistivity, in the DFT code, 2 runs (6 atoms): 724 to 983 s each on 32 vCPUs (AMD EPYC).", "RPBE phonons and phonon-limited resistivity, in the DFT code, 2 runs (6 atoms): 777 to 1,122 s each on 32 vCPUs (AMD EPYC)."]}